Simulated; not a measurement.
{"formula": "Sc4CoRh2Au", "space_group": "R-3m", "property": "orbital make-up of the electronic states", "method": {"name": "r²SCAN, with Löwdin's projections of the states", "program": "our DFT code", "known_error": "In our tests on 61 crystals, our DFT code and VASP agreed within 0.05 eV on a centre and 1 point on a share nine times in ten, but another choice of orbitals often changes a share by 10 to 60% of itself, and typically moves a centre by 0.1 eV, or by 0.3 for an early metal's d and 0.7 for a metal's p."}, "notes": ["Our DFT code projects the states on free atoms' orbitals, made orthogonal by Löwdin's method, and our own script averages over energy, so counts and shares are approximate.", "A shell's centre is the mean energy of the middle 80% of its filled states, over all its element's atoms, and its marks are the means around their 10% and 90% points. Its count includes its share of the bonds, so a formally empty shell has one too.", "Energies are from the Fermi level, and states are counted down to −12 eV, or −17 for Sc 3d. A shell may have gaps between its marks, so its centre is a mean and needn't be a level. Weight in a distant band can pull a mark far out, and the centre too.", "Densities of states are of both spins, and are converged to about 5%, except beside narrow peaks and in dips. Those at the Fermi level are averaged over about 0.1 eV, so beside a steep edge they take in its tail.", "The rest of the states lies in shells that aren't named, such as most elements' outer s, or in no orbital, as between the atoms. Most metals' empty p shells aren't projected on, so their neighbours' counts and shares take in part of that weight.", "The d shell of Sc is wide enough to take in part of the neighbours' states, so its weight in the filled states and at the Fermi level can be too high.", "These states are calculated without spin–orbit coupling, which would split Au 5d.", "The remaining notes are on the crystal's structure and ground state.", "r²SCAN puts the magnetic metals Cr, Fe and Co too low in energy beside many of their compounds, so one that has been made can seem unstable, most of all where that element is among its competing phases.", "r²SCAN can give a metal moments that are too large, or that the real one lacks, and can choose the wrong order."], "caution": "The crystal's structure or ground state is in some doubt; see the notes after the results.", "structure": {"cell": {"a": 4.597, "c": 22.47}, "sites": [["Sc", "6c", 0, 0, 0.1211], ["Sc", "6c", 0, 0, 0.3715], ["Co", "3a", 0, 0, 0], ["Rh", "6c", 0, 0, 0.2503], ["Au", "3b", 0, 0, 0.5]], "relaxed_in": "r²SCAN", "starting_structure": "a calculated one from the Alexandria database"}, "values": {"filled_shells": {"Sc 3d": {"electrons_per_atom": 1.8, "centre_eV": -2.24, "lower_mark_eV": -4.8, "upper_mark_eV": -0.4}, "Co 3d": {"electrons_per_atom": 7.8, "centre_eV": -2.02, "lower_mark_eV": -3.4, "upper_mark_eV": -1.1}, "Rh 4d": {"electrons_per_atom": 8.4, "centre_eV": -2.7, "lower_mark_eV": -3.7, "upper_mark_eV": -1.7}, "Au 5d": {"electrons_per_atom": 9.5, "centre_eV": -5.59, "lower_mark_eV": -5.8, "upper_mark_eV": -4.5}}, "states_at_the_fermi_level_per_eV_per_atom": 0.55, "mean_states_per_eV_per_atom_in_ranges_from_the_fermi_level": {"−1.5 to 0 eV": 0.7, "−0.3 to 0 eV": 0.55, "0 to 0.3 eV": 0.44, "0 to 1.5 eV": 0.76}, "shares_at_the_fermi_level_percent": {"Sc 3d": 43, "Rh 4d": 19, "Co 3d": 8, "Au 5d": 3, "the rest": 27}, "states_at_the_fermi_level_per_eV_per_atom_of_its_element": {"Sc 3d": 0.47, "Co 3d": 0.35, "Rh 4d": 0.42, "Au 5d": 0.13}}, "ground_state": {"method": "r²SCAN", "program": "our DFT code", "energy_above_hull_meV_per_atom": 56, "magnetic_order": "antiferromagnetic", "kind_of_order_is_decided_in_this_method": false}, "notes_on_the_results": {"notes": ["Within 1.5 eV of the Fermi level the density of states, per eV and atom and averaged over about 0.1 eV, is highest (1.53) at −1.25 eV. It stays above half of that from −1.48 to −1.07 eV. Within 1.5 eV of the Fermi level it is lowest (0.33) at −0.90 eV.", "The remaining notes are on the crystal's structure and ground state.", "The magnetic order is undecided, since the lowest states are too close to rank with confidence."]}, "run_times": {"this_property": ["Our DFT code, r²SCAN single point with density of states (16 atoms, 9×9×9 k-mesh, 17×17×17 k-mesh for the density of states, spin-polarised): 8.3 min on 16 vCPUs (AMD EPYC)."]}}